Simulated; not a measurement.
{"material": "amorphous SiO₂/largely crystalline HfO₂ with an oxide layer of 75% Pr and 25% Ba", "family": "dipole layers between amorphous silica and largely crystalline hafnia", "design": {"dopant": "Ba", "codopant": "Pr", "share": 75}, "added_cations_1e14_per_cm2": {"Ba": 1.81, "Pr": 5.44}, "method": "Learned potentials made this structure. NEP89 quenched the two films, and PET-MAD relaxed them, and then, with every mass set to 25 u, melted the middle of the stack at 5000 K, held it at 3200 K for 4.5 ps, cooled it to 1400 K in 9 ps and then to 100 K, and relaxed it. r²SCAN in our DFT code at 500 eV (PAW, Γ point, dipole correction) then relaxed it for up to 12 steps, towards 0.12 eV/Å. Atoms tagged 0 stayed where the potentials put them, and those tagged 2 moved as one body. The undoped stacks' and crystalline oxides' values were calculated beforehand in our DFT code, with the same PAW files. A threshold shift is the vacuum step of a blank, which is the same stack with a layer of HfO₂, less this stack's. The learned potential is poor for open 4f shells, so it melted La in place of Pr, and only the DFT relaxation tells the two apart. There Pr is trivalent, with its 4f electrons held in the core, so their levels are left out of the gap.", "check_against_measurements": "This method missed its check: for six elements, differences between mean shifts were 0.32 V off, where 0.25 was allowed and predicting no change gives 0.44. That supports a large change's direction, and not its size. The other quantities are unchecked. No measured shift was compared for Ba. No measured shift was compared for Pr.", "limits": "There is no silicon channel, gate metal or fixed charge, and the layer was put at the interface by hand. The potentials have no explicit long-range electrostatics. PET-MAD's energies favour large dipoles more than r²SCAN's do, so it probably exaggerates differences between layers. The slab's free faces can set its gap. The melt's height is fixed by an assumed volume for each oxide, which the added thickness mostly repeats.", "note": "This is one small glass. Its step scatters from glass to glass by 0.6 to 1.2 V, depending on the layer, so only the mean of many is a prediction. A state's shares are as our DFT code divides it among the atoms, and another division would give other shares.", "caution": "Some of these results are doubtful; see the notes after them.", "zero_of_the_shifts": "The blank only adds HfO₂ to HfO₂, which should shift nothing, yet its vacuum step lies 0.26 ± 0.05 V from that of the stack with no layer, for an unknown cause. So the zero of these shifts is unsure by about that much, and those from the blank were mostly more negative than the measured ones.", "threshold_shift_of_all_cells_V": {"mean": -0.905, "standard_error": 0.081, "cells": 128, "mean_from_the_stack_with_no_layer": -0.641}, "r2SCAN": {"vacuum_step_hafnia_less_silica_eV": -0.762, "slab_gap_eV": 4.229, "highest_filled_state_shares": {"O": 0.94, "Si": 0.01, "Hf": 0.03, "Pr": 0.02, "Ba": 0.0}, "lowest_empty_state_shares": {"O": 0.62, "Si": 0.13, "Hf": 0.02, "Pr": 0.1, "Ba": 0.13}, "threshold_shift_V": -0.918, "largest_force_left_eV_per_angstrom": 0.069, "dopants": {"Ba": {"effective_coordination_number": 5.48, "oxygen_bond_angstrom": 2.79, "share_of_its_oxygens_on_Si": 1.0, "share_of_its_oxygens_on_Hf": 0.0}, "Pr": {"effective_coordination_number": 4.85, "oxygen_bond_angstrom": 2.378, "share_of_its_oxygens_on_Si": 0.62, "share_of_its_oxygens_on_Hf": 0.46}}, "Si_O_Si_bridges": 40, "oxygens_on_one_Si": 16, "O_O_bonds": 0}, "structure_from_the_learned_potentials": {"cell_angstrom": [10.5, 10.5, 30.0], "elements": "O O Si O O Si O Si Si O O O Si O O O O O O O O O O Si O O O O O Si Si O Si Si O O O O Si O O O O Si Si O Si Si Si O O Si Si O Si O O O Si O O O Si O Si O O Si O O O Si O O Hf O O O Hf O Hf O O O O O O Hf O O Hf O O O O O Hf O Hf O Hf O Hf O Hf Hf O Hf Hf Hf O Hf O O Hf O O Hf O Hf O Hf O O O O O O O O Hf Hf O Hf O O O O Hf O Hf O O O Pr O Ba Pr Pr Pr Pr O Pr O O O O O O O Ba O O", "tags": "1011100100000111101111000110011001011110001000101000001011010010000110101212212112111221121111211222112222122221212121221122122111121112222112121111111111111111111", "positions_angstrom": [[4.256, 5.912, 12.539], [4.267, 9.809, 8.981], [2.605, 3.357, 13.868], [4.715, 0.826, 17.094], [1.621, 2.576, 14.849], [1.011, 0.326, 6.934], [6.202, 9.382, 7.061], [9.218, 10.244, 12.29], [4.406, 6.244, 7.403], [1.91, 1.123, 5.833], [3.037, 5.492, 7.794], [6.726, 3.792, 5.373], [10.164, 8.204, 6.821], [1.2, 6.593, 10.04], [4.06, 4.097, 16.949], [4.154, 2.956, 14.396], [8.992, 3.868, 11.475], [7.624, 4.59, 7.791], [2.323, 9.454, 10.638], [8.625, 10.001, 13.775], [0.282, 9.932, 12.246], [2.981, 1.43, 10.17], [8.337, 10.475, 8.052], [10.288, 6.881, 9.363], [7.386, 8.302, 9.1], [2.169, 3.903, 9.619], [8.301, 9.408, 11.236], [5.408, 3.419, 7.655], [9.9, 5.67, 8.357], [4.966, 3.842, 15.627], [7.102, 9.433, 14.113], [10.489, 1.35, 7.64], [3.357, 1.663, 6.359], [2.019, 2.691, 10.711], [8.288, 2.269, 6.72], [0.494, 2.184, 10.648], [2.474, 3.15, 12.225], [3.593, 7.474, 14.743], [7.808, 7.965, 10.62], [9.252, 4.658, 5.869], [2.946, 2.609, 7.64], [0.332, 9.541, 6.208], [6.048, 10.248, 13.161], [2.288, 4.052, 7.969], [7.985, 3.82, 6.401], [8.599, 2.178, 9.355], [9.396, 2.516, 10.837], [4.647, 9.438, 7.44], [2.8, 10.451, 9.489], [0.233, 6.815, 6.186], [1.908, 10.267, 8.158], [6.268, 4.406, 8.644], [8.918, 1.454, 7.958], [4.84, 5.424, 6.037], [1.859, 9.481, 12.286], [10.433, 8.205, 8.436], [2.776, 0.043, 13.044], [6.259, 3.777, 10.108], [7.622, 9.087, 7.715], [9.136, 7.026, 10.503], [4.16, 0.255, 6.587], [5.475, 5.844, 8.611], [3.872, 6.037, 14.068], [4.175, 7.852, 7.193], [10.364, 5.351, 6.825], [8.543, 8.26, 6.662], [1.026, 4.237, 6.968], [2.888, 8.144, 16.12], [6.378, 3.127, 15.76], [4.233, 2.712, 5.443], [8.852, 1.267, 11.801], [5.255, 3.833, 6.058], [8.044, 4.45, 20.175], [6.632, 0.696, 24.566], [6.969, 2.492, 20.481], [6.635, 4.196, 24.576], [1.38, 0.694, 24.567], [8.054, 0.71, 20.783], [2.676, 9.437, 24.198], [2.962, 5.851, 18.831], [6.773, 5.972, 20.514], [9.402, 2.444, 22.807], [5.556, 0.709, 20.848], [8.281, 9.533, 18.916], [3.069, 9.486, 18.938], [9.073, 7.696, 24.619], [6.68, 5.943, 22.615], [4.266, 4.148, 19.138], [5.543, 4.198, 20.918], [6.676, 9.446, 22.609], [1.613, 5.924, 20.483], [0.301, 0.633, 20.99], [2.855, 4.182, 20.672], [8.043, 7.567, 20.49], [6.681, 2.452, 22.613], [0.182, 5.922, 18.987], [9.753, 3.944, 19.047], [1.428, 5.94, 22.615], [2.678, 2.44, 24.201], [6.632, 7.697, 24.568], [6.918, 9.453, 20.48], [8.377, 2.342, 18.923], [7.928, 9.443, 24.193], [4.148, 9.439, 22.807], [0.014, 0.694, 23.093], [7.929, 2.442, 24.197], [2.562, 9.713, 15.893], [7.929, 5.943, 24.2], [2.677, 5.938, 24.202], [0.014, 7.693, 23.094], [3.822, 7.69, 24.625], [4.307, 0.65, 19.086], [3.826, 4.188, 24.627], [2.576, 4.979, 14.307], [5.262, 7.69, 23.097], [2.779, 7.643, 20.667], [4.151, 5.94, 22.814], [9.538, 0.607, 19.33], [1.38, 7.69, 24.57], [0.017, 4.193, 23.097], [5.576, 6.006, 18.886], [1.689, 9.434, 20.499], [9.073, 0.69, 24.618], [9.4, 9.444, 22.801], [0.483, 2.21, 19.007], [3.821, 0.685, 24.62], [1.431, 2.45, 22.614], [5.495, 7.705, 20.951], [0.306, 4.111, 20.877], [2.847, 0.67, 20.731], [4.196, 7.733, 19.201], [5.268, 4.192, 23.101], [5.621, 9.342, 18.947], [1.808, 2.385, 20.542], [3.114, 2.411, 18.877], [4.153, 2.443, 22.813], [1.427, 9.441, 22.611], [9.076, 4.191, 24.621], [5.262, 0.69, 23.095], [0.271, 7.68, 20.934], [9.516, 7.786, 19.093], [1.384, 4.193, 24.575], [9.562, 0.764, 17.159], [9.401, 5.943, 22.811], [1.631, 5.158, 16.816], [5.72, 2.506, 18.927], [7.012, 5.193, 12.406], [4.303, 0.34, 14.764], [6.578, 7.515, 16.539], [3.176, 6.987, 10.816], [1.081, 1.184, 16.703], [10.308, 3.939, 17.162], [7.103, 1.356, 16.995], [6.666, 9.907, 15.649], [5.142, 5.359, 14.942], [1.568, 7.332, 16.503], [2.102, 7.927, 12.55], [4.172, 7.824, 17.12], [6.578, 7.327, 11.34], [8.414, 7.005, 17.662], [6.243, 1.134, 10.834], [0.338, 9.442, 18.955], [7.075, 7.823, 14.287]]}, "structure_after_r2SCAN": {"cell_angstrom": [10.5, 10.5, 30.0], "elements": "O O Si O O Si O Si Si O O O Si O O O O O O O O O O Si O O O O O Si Si O Si Si O O O O Si O O O O Si Si O Si Si Si O O Si Si O Si O O O Si O O O Si O Si O O Si O O O Si O O Hf O O O Hf O Hf O O O O O O Hf O O Hf O O O O O Hf O Hf O Hf O Hf O Hf Hf O Hf Hf Hf O Hf O O Hf O O Hf O Hf O Hf O O O O O O O O Hf Hf O Hf O O O O Hf O Hf O O O Pr O Ba Pr Pr Pr Pr O Pr O O O O O O O Ba O O", "tags": "1011100100000111101111000110011001011110001000101000001011010010000110101212212112111221121111211222112222122221212121221122122111121112222112121111111111111111111", "positions_angstrom": [[4.282, 5.675, 12.347], [4.267, 9.809, 8.981], [2.58, 3.088, 13.723], [4.712, 0.234, 16.887], [1.532, 2.474, 14.744], [1.011, 0.326, 6.934], [6.202, 9.382, 7.061], [9.14, 10.231, 12.229], [4.406, 6.244, 7.403], [1.91, 1.123, 5.833], [3.037, 5.492, 7.794], [6.726, 3.792, 5.373], [10.164, 8.204, 6.821], [1.209, 6.586, 10.012], [3.996, 3.536, 16.665], [4.109, 2.559, 14.153], [9.106, 3.871, 11.442], [7.624, 4.59, 7.791], [2.312, 9.458, 10.628], [8.517, 9.831, 13.662], [0.199, 9.924, 12.178], [2.999, 1.42, 10.102], [8.337, 10.475, 8.052], [10.288, 6.881, 9.363], [7.386, 8.302, 9.1], [2.095, 3.874, 9.588], [8.266, 9.462, 11.108], [5.408, 3.419, 7.655], [9.9, 5.67, 8.357], [4.948, 3.428, 15.361], [7.049, 9.099, 13.95], [10.489, 1.35, 7.64], [3.357, 1.663, 6.359], [1.964, 2.621, 10.617], [8.288, 2.269, 6.72], [0.466, 2.046, 10.558], [2.402, 3.043, 12.112], [3.685, 7.187, 14.49], [7.801, 7.97, 10.605], [9.252, 4.658, 5.869], [2.946, 2.609, 7.64], [0.332, 9.541, 6.208], [5.948, 9.872, 13.012], [2.288, 4.052, 7.969], [7.985, 3.82, 6.401], [8.599, 2.178, 9.355], [9.403, 2.486, 10.823], [4.647, 9.438, 7.44], [2.802, 10.437, 9.476], [0.233, 6.815, 6.186], [1.908, 10.267, 8.158], [6.268, 4.406, 8.644], [8.918, 1.454, 7.958], [4.84, 5.424, 6.037], [1.776, 9.523, 12.253], [10.433, 8.205, 8.436], [2.61, 0.151, 12.998], [6.285, 3.765, 10.098], [7.622, 9.087, 7.715], [9.138, 7.041, 10.507], [4.16, 0.255, 6.587], [5.475, 5.844, 8.611], [3.945, 5.719, 13.89], [4.175, 7.852, 7.193], [10.364, 5.351, 6.825], [8.543, 8.26, 6.662], [1.026, 4.237, 6.968], [2.842, 7.667, 15.876], [6.352, 2.697, 15.457], [4.233, 2.712, 5.443], [8.799, 1.287, 11.828], [5.255, 3.833, 6.058], [7.954, 3.743, 19.895], [6.503, -0.064, 24.253], [6.875, 1.783, 20.192], [6.506, 3.436, 24.263], [1.252, -0.066, 24.254], [7.928, -0.05, 20.417], [2.548, 8.677, 23.885], [2.83, 5.142, 18.532], [6.666, 5.24, 20.216], [9.273, 1.684, 22.494], [5.435, -0.036, 20.51], [8.139, 8.749, 18.542], [2.977, 8.748, 18.688], [8.945, 6.936, 24.306], [6.551, 5.183, 22.302], [4.17, 3.439, 18.846], [5.436, 3.463, 20.629], [6.548, 8.686, 22.296], [1.496, 5.195, 20.186], [0.171, -0.124, 20.672], [2.747, 3.453, 20.363], [7.921, 6.844, 20.213], [6.552, 1.693, 22.3], [0.094, 5.19, 18.656], [9.672, 3.237, 18.765], [1.3, 5.18, 22.302], [2.55, 1.68, 23.887], [6.504, 6.937, 24.255], [6.802, 8.706, 20.161], [8.298, 1.66, 18.671], [7.799, 8.683, 23.88], [4.02, 8.679, 22.494], [-0.114, -0.066, 22.78], [7.8, 1.682, 23.884], [2.549, 9.253, 15.728], [7.8, 5.183, 23.887], [2.549, 5.178, 23.889], [-0.115, 6.933, 22.781], [3.693, 6.93, 24.312], [4.19, -0.089, 18.791], [3.698, 3.429, 24.314], [2.644, 4.705, 14.17], [5.134, 6.931, 22.784], [2.644, 6.899, 20.394], [4.022, 5.181, 22.501], [9.418, -0.162, 18.967], [1.252, 6.93, 24.257], [-0.111, 3.434, 22.784], [5.437, 5.265, 18.625], [1.561, 8.706, 20.195], [8.944, -0.069, 24.305], [9.271, 8.684, 22.488], [0.372, 1.463, 18.729], [3.692, -0.075, 24.307], [1.302, 1.69, 22.3], [5.369, 6.97, 20.649], [0.194, 3.369, 20.568], [2.728, -0.054, 20.443], [4.062, 6.964, 18.933], [5.139, 3.433, 22.788], [5.535, 8.555, 18.604], [1.709, 1.647, 20.243], [3.007, 1.681, 18.554], [4.025, 1.683, 22.5], [1.298, 8.681, 22.298], [8.948, 3.431, 24.307], [5.134, -0.069, 22.782], [0.139, 6.908, 20.63], [9.4, 7.027, 18.815], [1.255, 3.433, 24.262], [9.381, 0.134, 16.875], [9.272, 5.183, 22.498], [1.592, 4.611, 16.51], [5.652, 1.868, 18.636], [7.152, 5.209, 12.406], [4.256, -0.095, 14.624], [6.558, 7.31, 16.492], [3.165, 7.04, 10.888], [0.88, 0.906, 16.424], [10.333, 3.142, 16.891], [7.034, 0.971, 16.743], [6.583, 9.55, 15.473], [5.17, 4.961, 14.739], [1.53, 6.795, 16.131], [2.068, 7.997, 12.582], [4.079, 7.172, 16.877], [6.582, 7.334, 11.34], [8.29, 6.203, 17.431], [6.194, 1.16, 10.817], [0.207, 8.675, 18.664], [7.131, 7.498, 14.173]]}, "notes_on_the_results": {"known_limit": "Where our DFT code holds a lanthanide's 4f shell in the core, it uses pslibrary's PAW files with an added f projector. That projector was set by agreement with VASP, so a repeat in VASP isn't wholly independent. "}, "run_times": ["melt and quench of 2 cells with the learned potential PET-MAD, 64 runs (163 atoms): 4,009 to 5,451 s each on 4 vCPUs (AMD EPYC).", "r²SCAN relaxation in our DFT code, 128 runs (163 atoms): 138 to 1,197 s each on 16 vCPUs (AMD EPYC, Intel Xeon).", "HSE06 single point in our DFT code, 4 runs (163 atoms): 580 to 788 s each on 16 vCPUs (AMD EPYC)."]}